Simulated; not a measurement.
{"formula": "Ag2VF7", "space_group": "C2/c", "property": "spin–orbit splittings at the band edges", "method": {"name": "r²SCAN with spin–orbit coupling", "program": "dft", "known_error": "In our tests on 11 semiconductors with no atom heavier than tellurium, r²SCAN's split-off energies were typically 5% under the measured ones (in Carrier and Wei, arXiv:cond-mat/0403409), while its gaps are usually too narrow, and its spin splittings have had only one test against measurement (Sakano et al., arXiv:1205.3005)."}, "notes": ["The bands, and so the gap, were made self-consistent with spin–orbit coupling, with no atom moved.", "The crystal has an inversion, which with time reversal keeps every level twofold, so no band's spins are split.", "Coordinates of k are in the reciprocal axes of the conventional cell.", "The remaining notes are on the crystal's structure and ground state.", "r²SCAN puts Cu's and Ag's filled d levels too high, so such a compound's gap is typically 1 to 2 eV too narrow, and can close."], "structure": {"cell": {"a": 11.578, "b": 7.918, "c": 7.914, "beta": 129.83}, "sites": [["Ag", "8f", 0.2009, 0.1248, 0.3415], ["V", "4e", 0, 0.7357, 0.25], ["F", "4e", 0, 0.2479, 0.25], ["F", "8f", 0.1032, 0.0974, 0.9542], ["F", "8f", 0.1044, 0.4192, 0.9598], ["F", "8f", 0.1351, 0.2516, 0.7105]], "relaxed_in": "r²SCAN", "starting_structure": "a calculated one from the Alexandria database"}, "values": {"r²SCAN_gap_without_the_coupling_eV": 0.47, "r²SCAN_gap_with_the_coupling_eV": 0.44, "valence_top_at": "zone-boundary point k = (1, 0, 0)", "conduction_bottom_at": "zone-boundary point k = (1, 0, 0)", "valence_spin_splitting_meV": 0, "valence_spin_splitting_coefficient_α_eV_Å": 0, "conduction_spin_splitting_meV": 0, "conduction_spin_splitting_coefficient_α_eV_Å": 0}, "ground_state": {"method": "r²SCAN", "program": "dft", "energy_above_hull_meV_per_atom": 56, "magnetic_order": "none"}, "notes_on_the_results": {"notes": ["Without the coupling, neither edge is a threefold level that lies clear of the other bands, so no split-off energy is given."]}, "run_times": {"this_property": ["r²SCAN+SOC single point with band energies (20 atoms, 60 k-points, with a search for the band edges over many further k-points): 34 s on 16 vCPUs (AMD EPYC)."]}}